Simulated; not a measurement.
{"series": "The resistance of the (221)[1-10] symmetric tilt boundary in C11b conductors", "what_changes": "the conductor, and with it any crystal structure and the boundary's lowest form, such as which element lies on its plane", "about": "These values are gathered from the members' own records, and the series may have further members that aren't given here. A pair of members is compared in the methods that have both. The methods disagree on it if two put it in opposite orders, each by more than any stated margin, and it's otherwise too close to tell if one is within that margin. Signs are counted likewise. A percentage is null where the mean size is within the margin. Agreement between methods doesn't show that they're right.", "quantities": [{"quantity": "the specific resistance at 300 K, in fΩ m²", "methods_and_checks": [{"for": ["MoSi2 (C11b)"], "about": "Landauer transmission from plane-wave DFT, in r²SCAN, PBEsol and LAK (the meta-GGA of Lebeda, Aschebrock and Kümmel), across one flat, ordered boundary that r²SCAN relaxed from potentials' proposals. The resistance leaves out the perfect crystals' ballistic one. We found no usable measurement of the resistance of a boundary or fault in such a compound. On elemental metals' clean boundaries this method missed its lab check, as in earlier studies, since real polycrystals resisted up to several times as much."}, {"for": ["WSi2 (C11b)"], "about": "Landauer transmission from plane-wave DFT, in r²SCAN, PBEsol, LAK (the meta-GGA of Lebeda, Aschebrock and Kümmel) and PBEsol+SOC (with spin–orbit coupling), across one flat, ordered boundary that r²SCAN relaxed from potentials' proposals. The resistance leaves out the perfect crystals' ballistic one. We found no usable measurement of the resistance of a boundary or fault in such a compound. On elemental metals' clean boundaries this method missed its lab check, as in earlier studies, since real polycrystals resisted up to several times as much."}], "members": [{"member": "MoSi2 (C11b)", "note": "In r²SCAN, PBEsol and LAK: a crystal has few channels. ", "r²SCAN": 25.5, "PBEsol": 23.9, "LAK": 27.4}, {"member": "WSi2 (C11b)", "note": "In r²SCAN, PBEsol, LAK and PBEsol+SOC: a crystal has few channels. ", "r²SCAN": 18.3, "PBEsol": 17.3, "LAK": 18.8, "PBEsol+SOC": 17.5}], "agreement": {"margin": 0.02, "all methods": {"on_each_member's_sign": {"agree": 2, "disagree": 0}, "on_each_pair's_order": {"agree": 1, "disagree": 0}}, "PBEsol against r²SCAN": {"on_each_member's_sign": {"agree": 2, "disagree": 0}, "on_each_pair's_order": {"agree": 1, "disagree": 0}, "mean_difference": -1.3, "mean_absolute_difference_as_percent_of_the_mean_size": 5.9, "mean_absolute_difference_in_changes_between_members_as_percent_of_their_mean_size": 8.3}, "LAK against r²SCAN": {"on_each_member's_sign": {"agree": 2, "disagree": 0}, "on_each_pair's_order": {"agree": 1, "disagree": 0}, "mean_difference": 1.2, "mean_absolute_difference_as_percent_of_the_mean_size": 5.5, "mean_absolute_difference_in_changes_between_members_as_percent_of_their_mean_size": 19.4}}}]}